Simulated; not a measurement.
{"formula": "V4MoFe", "space_group": "P4/mmm", "property": "magnetic moments under pressure", "method": {"name": "r²SCAN, from cells of slightly less and more volume with the shape and atoms relaxed, at 0 K", "program": "dft", "known_error": "In our tests of r²SCAN on three strongly magnetic metals, the net moment's fall with pressure was within 12% of the measured one in two of them, but three times too small in YFe₂, and in 29 crystals whose d ln m/d ln V was 1 or more, another meta-GGA found no magnetic order in half, and typically differed by a factor of two in the rest."}, "notes": ["r²SCAN can give V, Cr or Mn moments that are too large, or that the real metal lacks, and may then make it far too soft. In one test, on ten metals in which a third or more of the atoms were of those elements and had at least 1 μB, three bulk moduli were 24 to 43% below the measured ones, and the rest within 18%.", "The remaining notes are on the crystal's structure and ground state.", "r²SCAN can give a metal moments that are too large, or that the real one lacks, and can choose the wrong order."], "structure": {"cell": {"a": 2.993, "c": 8.944}, "sites": [["V", "2g", 0, 0, 0.3401], ["V", "2h", 0.5, 0.5, 0.1717], ["Mo", "1a", 0, 0, 0], ["Fe", "1d", 0.5, 0.5, 0.5]], "relaxed_in": "r²SCAN", "starting_structure": "a calculated one from the Alexandria database"}, "values": {"log_moment_slope_with_log_volume": 4.09, "hydrostatic_bulk_modulus_GPa": 172}, "ground_state": {"method": "r²SCAN", "program": "dft", "energy_above_hull_meV_per_atom": 0, "magnetic_order": "antiferromagnetic"}, "notes_on_the_results": {"notes": ["With 2% less and more volume (steps of 0.02 in ln V), and the shape and atoms relaxed, in the same magnetic order, the pressure changes by +3.61 and −3.26 GPa, which is a bulk modulus of 172 GPa. Each 1% of volume changes a by 0.34% and c by 0.32%.", "The integral of the spin density's size, which is 0.97 μB per atom, changes by −8.08% when squeezed and by +8.29% when stretched, so d ln m/d ln V is 4.09."]}, "run_times": {"this_property": ["r²SCAN relaxation in a fixed cell, 5 runs (12 atoms, 576 k-points, spin-polarised): from 34 s (3 steps) to 67 s (2 steps) on 16 vCPUs (AMD EPYC), summing to 4.1 min."]}}